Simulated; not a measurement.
{"formula": "C10H10Br2Cl4N2O2U", "space_group": "C2/m", "property": "spin–orbit splittings at the band edges", "method": {"name": "r²SCAN with spin–orbit coupling", "program": "dft", "known_error": "In our tests on 11 semiconductors with no atom heavier than tellurium, r²SCAN's split-off energies were typically 5% under the measured ones (in Carrier and Wei, arXiv:cond-mat/0403409), while its gaps are usually too narrow, and its spin splittings have had only one test against measurement (Sakano et al., arXiv:1205.3005)."}, "notes": ["The bands, and so the gap, were made self-consistent with spin–orbit coupling, with no atom moved.", "The crystal has an inversion, which with time reversal keeps every level twofold, so no band's spins are split.", "Coordinates of k are in the reciprocal axes of the conventional cell.", "The remaining notes are on the crystal's structure and ground state.", "In a crystal of molecules, the gap in r²SCAN+rVV10 was typically 35 to 45% narrower than by G₀W₀ in our tests.", "With spin–orbit coupling a gap in r²SCAN+rVV10 is usually too narrow, so it needn't be nearer the real one than the gap without."], "values": {"r²SCAN_gap_without_the_coupling_eV": 2.79, "r²SCAN_gap_with_the_coupling_eV": 2.48, "valence_top_at": "near k = (0.96, 0.04, 0)", "conduction_bottom_at": "zone-boundary point k = (0.5, 0.5, 0)", "valence_spin_splitting_meV": 0, "valence_spin_splitting_coefficient_α_eV_Å": 0, "conduction_spin_splitting_meV": 0, "conduction_spin_splitting_coefficient_α_eV_Å": 0}, "structure": {"cell": {"a": 15.488, "b": 8.568, "c": 6.925, "beta": 102.64}, "sites": [["N", "4i", 0.411, 0, 0.3076], ["H", "4i", 0.4402, 0, 0.1882], ["H", "8j", 0.0889, 0.2585, 0.6889], ["H", "8j", 0.1619, 0.2478, 0.3978], ["U", "2a", 0, 0, 0], ["C", "4i", 0.3306, 0, 0.617], ["C", "8j", 0.1074, 0.3622, 0.618], ["C", "8j", 0.1477, 0.3586, 0.4596], ["O", "4i", 0.0332, 0, 0.7695], ["Br", "4i", 0.2685, 0, 0.8207], ["Cl", "4g", 0, 0.3102, 0], ["Cl", "4i", 0.1697, 0, 0.1875]], "relaxed_in": "r²SCAN+rVV10", "starting_structure": "a measured one from the Crystallography Open Database"}, "ground_state": {"method": "r²SCAN+rVV10", "program": "dft", "energy_above_hull_meV_per_atom": 200, "magnetic_order": "none"}, "notes_on_the_results": {"notes": ["Without the coupling, neither edge is a threefold level that lies clear of the other bands, so no split-off energy is given."]}, "run_times": {"this_property": ["r²SCAN single point (31 atoms, 24 k-points): 15 s on 4 vCPUs (Intel Xeon).", "r²SCAN single point (31 atoms, 96 k-points): 10 s on 16 vCPUs (AMD EPYC).", "r²SCAN single point with band energies, 2 runs (31 atoms, 24 k-points): 9 s (bands at 42 k-points) and 19 s (bands at 65 k-points) on 16 vCPUs.", "r²SCAN+SOC single point with band energies (31 atoms, 24 k-points, with a search for the band edges over many further k-points): 15 s on 16 vCPUs (AMD EPYC).", "Together these used 15 vCPU-minutes."]}}